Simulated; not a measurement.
{"film": "hydrogenated amorphous silicon, with 10% H", "gas": "Xe", "method": "Plane-wave PAW DFT in VASP 6.6.1, at Γ, in fixed periodic cells with one neutral molecule or atom of the gas. The learned potential PET-MAD-S 1.6, with D3, proposed the sites and paths, and chose the optimiser's steps. Any structure here was then relaxed on r²SCAN+rVV10's own forces, with a cutoff of 400 eV and VASP's standard PAW datasets for most non-metals. Those settings also gave the vibrations, and leave multiple bonds such as N₂'s about 1% too long. Energies are single points at those structures, with more accurate datasets and a cutoff of 600 eV, in r²SCAN+rVV10, rev-vdW-DF2, PBE0-D3(BJ) and r²SCAN. The last lacks long-range dispersion, and any of them may prefer another site or path than the first's. Spin is assumed to be absent. Energies have no zero-point or thermal term, unless they say so.", "cells": "The film is modelled by 6 periodic cells, with no surface, which were chosen from 20 for a low energy, a wide gap and few dangling bonds. First learned NEP potentials quenched them from the melt at a median of about 20 K/ps and a chosen density, with springs against gas molecules, and the learned PET-MAD-S 1.6 annealed those. r²SCAN, in an earlier build of our DFT code, then aged each by keeping whichever of over 100 local disturbances lowered it, and r²SCAN+rVV10 relaxed it to zero stress. This case tried 5 of them, with their atoms relaxed again in VASP.", "check_against_measurements": "This case has no verdict of its own. r²SCAN+rVV10's medians, with zero-point energy, were compared with measurements by marks that were set beforehand. Plain, melt-quenched amorphous SiO₂ passes, against silica glass. For He, Ne, H₂, O₂, Ar and N₂ the barriers to diffusion are off by 0.11 eV (14%) on average, and the permeabilities, at 200 to 1,000 °C, by a factor of 5. With Kr too, the permeabilities' activation energies are off by 0.16 eV (19%). Ar's barriers are too high, and O₂'s and N₂'s too low. SiO₂ of ordinary density that was built by bond switching is too open: its permeabilities are about 30 times too high, and their activation energies just miss their mark of 25%. A looser set of four barriers to diffusion, whose real films may differ from these cells, is off by 44%, and misses its mark of 35%. He's in amorphous ZrSiO₄ is within 1%, and water's is too low by under 10% in SiO₂ and by about a quarter in porous SiCOH, but H₂'s in hydrogenated carbon is six times too high. Against membranes that probably have pores or defects, with no mark, the activation energies of He and H₂ in SiC:H are six to eight times too high, and in the most methylated SiCOH, He's is about 20% too high and CO₂'s a third of the measured one. So a deposited film may pass a gas far more easily than these cells do.", "known_errors": "These are of the barrier to permeation in r²SCAN+rVV10, with percentages of the values' mean size. A case's cells scatter by 0.42 eV (37%) on average, as a standard deviation, so a median of five is itself rough. In cells of 22 films, nearly all of light elements, eight k-points or single points in a second code (our DFT code) each moved it by under 0.01 eV (under 1%) on average. Relaxing at the final settings moved it by 0.02 eV (1%), mostly through one cell that fell by a fifth. In the learned potential, eight copies of the cell with one molecule lowered it by 0.04 eV (3%) on average, and by up to 0.12 eV, in the 20 that converged. A harder search from another seed gave the same value, to 0.03 eV, in 24 of 28 cells, a lower one in two, a higher one in one, and no path in one. ", "film_alone": {"atoms_in_a_cell": {"H": 12, "Si": 108}, "density_g_per_cm3": 2.16, "median_gap_at_Γ_eV": {"r²SCAN+rVV10": 1.17, "rev-vdW-DF2": 1.01, "PBE0-D3(BJ)": 2.23, "r²SCAN": 1.18}}, "definitions": "A cell's path is the lowest that was found on which the gas can go on without end, in any one direction, through the periodic film. A window is a narrow place between two voids, and a top is a maximum of the energy along a path. The barrier to permeation is the highest top's energy minus the free gas's, and is negative where the whole path lies below that. The barrier to diffusion is that top's energy minus the cell's lowest site's, for a gas that has come to equilibrium among the sites. The gas has to stay whole, with no new covalent bond, though it may bind to a metal's ion, and H₂O, NH₃, HF and H₂ to any cation. Nothing here includes pinholes, cracks, grain boundaries, pores wider than a cell or transport after a reaction, any of which can carry far more in a real film. The potential searched the windows, dropping any hop in which the gas reacts, and it alone shows that a path joins up. DFT converged those of its tops that could be the highest, and their rivals, and then relaxed to both sides of the highest. A ring is a loop of the film's bonds at that top. The gas is followed in straight lines from the top to the minima on both sides, and may cross the smallest ring well before or after the top, which counts only if that ring is still whole. A larger ring is also named if one was found around the gas at the top. A top's lowest vibration is taken for the one along the path, and is left out. The gas's vibrations are harmonic, with the film held. One whose force constant is negative or under 0.05 eV/Å² is listed as soft, and is raised to that wherever it's used. The film's strain energy is that of its atoms as they stand, with the gas taken away, minus the relaxed film's. Two of the film's atoms count as bonded up to 0.33 Å beyond their covalent radii's sum, but not a metal to a metal, Si or Ge, nor two cations that only share an edge. A bond is listed as broken or made only if their distance also changes by more than 0.5 Å.", "cells_with_a_value": 5, "doubts": ["Some of these results are doubtful; see the notes after them."], "median_barrier_to_permeation_eV": {"r²SCAN+rVV10": 6.2, "rev-vdW-DF2": 5.71, "PBE0-D3(BJ)": 5.73, "r²SCAN": 6.58}, "methods_with_dispersion_agree_on_that": {"on_the_sign": true, "spread_eV": 0.49, "as_a_percent_of_r²SCAN+rVV10's": 8}, "median_barrier_to_diffusion_eV": {"r²SCAN+rVV10": 5.92, "rev-vdW-DF2": 5.55, "PBE0-D3(BJ)": 5.73, "r²SCAN": 5.89}, "r²SCAN+rVV10's_medians_with_the_gas's_zero-point_energy_eV": {"permeation": 6.22, "diffusion": 5.92}, "rough_permeability": {"about": "By transition-state theory at each cell's highest top alone: (kT/h) × (q_top/q_gas) × exp(−E/kT) × L²/(3V) ÷ RT. E is the barrier to permeation with no zero-point energy, L the path's repeat and V the cell's volume. q_top is the partition function of the gas's vibrations there, less the lowest, and q_gas the free ideal gas's in a unit volume, both from the bottoms of their wells. Every method takes r²SCAN+rVV10's vibrations. For a dilute gas, the flux through a film is this times the difference in pressure, divided by the thickness. It leaves out other paths and tops, tunnelling, the film's own motion and any change in the film on heating. It's therefore uncertain by a power of ten at best, and by many where the barrier is high, the film is cold or the cells differ.", "median_log10_of_mol_per_m_s_Pa": {"25 °C": {"r²SCAN+rVV10": -119.9, "rev-vdW-DF2": -111.7, "PBE0-D3(BJ)": -111.9, "r²SCAN": -126.4}, "200 °C": {"r²SCAN+rVV10": -81.0, "rev-vdW-DF2": -75.8, "PBE0-D3(BJ)": -76.0, "r²SCAN": -85.1}, "400 °C": {"r²SCAN+rVV10": -61.3, "rev-vdW-DF2": -57.7, "PBE0-D3(BJ)": -57.8, "r²SCAN": -64.2}}, "r²SCAN+rVV10's_in_each_cell": {"25 °C": [-121.9, -93.1, -123.0, -69.4, -119.9], "200 °C": [-82.2, -64.0, -82.9, -49.1, -81.0], "400 °C": [-62.1, -49.3, -62.6, -38.8, -61.3]}}, "by_cell": {"cell 1": {"search": "The potential tried 71 windows and relaxed 134 hops among 94 sites, in 66,424 force calls. The path repeats after 13.6 Å. DFT was run at 7 of its 19 tops, and at 9 of rival paths.", "highest_top": {"energy_above_the_free_gas_eV": {"r²SCAN+rVV10": 6.34, "rev-vdW-DF2": 5.92, "PBE0-D3(BJ)": 5.89, "r²SCAN": 6.7}, "r²SCAN+rVV10": {"it_is": "a structure that was relaxed across the path, where the energy was still rising", "zero-point_energy_above_the_free_gas's_eV": 0.01, "gas's_wavenumbers_per_cm": [100, 130], "nearest_contacts_Å": "Xe···Si 2.67, Xe···Si 2.97, Xe···Si 3.29, Xe···Si 3.31, Xe···Si 3.31, Xe···Si 3.33", "gas's_Bader_charge": -0.01, "from_its_centre_to_the_untouched_film's_nearest_atom_Å": 1.38, "film's_largest_move_Å": "Si 2.05", "film's_strain_energy_eV": 5.26, "part_of_that_which_stays_once_the_film_is_relaxed_without_the_gas_eV": 3.26, "film's_bonds_changed": {"broken": {"Si–Si": 5}, "made": {"Si–Si": 3}}, "film's_atoms_within_4_Å_of_that_centre": "Si -0.35 -1.91 -1.83; Si -0.96 1.52 2.36; Si -2.53 -0.21 2.09; Si 3.07 0.83 0.90; Si 2.24 2.26 -0.91; Si 2.67 -1.54 1.24; Si -1.87 -2.41 1.54; Si -2.31 -0.79 -2.44; Si 0.17 3.22 -1.52; Si -3.23 1.10 -1.16; Si -0.98 -3.58 -0.32; Si -2.03 3.13 -0.60; Si 1.07 -1.42 -3.53"}}, "barrier_to_diffusion_eV": {"r²SCAN+rVV10": 5.92, "rev-vdW-DF2": 5.55, "PBE0-D3(BJ)": 5.73, "r²SCAN": 5.89}}, "cell 2": {"search": "The potential tried 73 windows and relaxed 53 hops among 54 sites, in 29,051 force calls. The path repeats after 13.0 Å. DFT was run at 3 of its 5 tops, and at 3 of rival paths.", "highest_top": {"energy_above_the_free_gas_eV": {"r²SCAN+rVV10": 4.63, "rev-vdW-DF2": 4.29, "PBE0-D3(BJ)": 4.2, "r²SCAN": 5.03}, "r²SCAN+rVV10": {"it_is": "a converged saddle", "zero-point_energy_above_the_free_gas's_eV": 0.01, "gas's_wavenumbers_per_cm": [80, 140], "nearest_contacts_Å": "Xe···H 2.64, Xe···H 2.67, Xe···H 2.78, Xe···Si 3.02, Xe···H 3.03, Xe···Si 3.15", "gas's_Bader_charge": 0.0, "from_its_centre_to_the_untouched_film's_nearest_atom_Å": 1.26, "film's_largest_move_Å": "H 2.07", "film's_strain_energy_eV": 3.34, "film's_bonds_changed": "none", "film's_atoms_within_4_Å_of_that_centre": "H -0.34 -1.81 1.89; H 1.11 -2.33 -0.68; H 0.22 1.85 -2.06; Si 1.36 2.38 -1.27; H 0.90 -0.36 -2.87; Si 1.34 2.63 1.10; Si -2.95 -1.28 -0.10; Si -1.89 -1.90 1.88; H -1.91 1.30 -2.34; Si 2.45 -2.39 -0.04; Si -2.15 -1.55 -2.33; H -1.82 2.88 -1.21; Si 3.12 -1.06 1.78; Si -2.44 2.86 0.14; Si -0.93 3.13 1.87; Si -0.07 -1.25 -3.59; Si 2.97 1.25 2.05; H 0.37 -3.84 0.71; Si -3.87 0.89 0.31"}}, "barrier_to_diffusion_eV": {"r²SCAN+rVV10": 3.19, "rev-vdW-DF2": 3.07, "PBE0-D3(BJ)": 3.19, "r²SCAN": 3.16}, "the_step_across_that_top_in_r²SCAN+rVV10": {"gas's_move_Å": 2.4, "film's_largest_move_Å": 2.1, "smallest_ring_found_that_the_gas_passes_through": "Si₁₃", "larger_ring_found_around_the_gas_at_the_top": "Si₁₅", "top_above_the_minima_on_its_two_sides,_at_the_relaxations'_settings_eV": [1.28, 0.45]}}, "cell 3": {"search": "The potential tried 70 windows and relaxed 162 hops among 94 sites, in 79,518 force calls. The path repeats after 18.7 Å. DFT was run at 7 of its 22 tops, and at 9 of rival paths.", "highest_top": {"energy_above_the_free_gas_eV": {"r²SCAN+rVV10": 6.4, "rev-vdW-DF2": 5.78, "PBE0-D3(BJ)": 5.86, "r²SCAN": 6.81}, "r²SCAN+rVV10": {"it_is": "a converged saddle", "zero-point_energy_above_the_free_gas's_eV": 0.02, "gas's_wavenumbers_per_cm": [150, 180], "nearest_contacts_Å": "Xe···Si 2.78, Xe···Si 2.79, Xe···Si 2.84, Xe···Si 2.89, Xe···Si 2.92, Xe···Si 2.98", "gas's_Bader_charge": -0.08, "from_its_centre_to_the_untouched_film's_nearest_atom_Å": 2.44, "film's_largest_move_Å": "Si 0.47", "film's_strain_energy_eV": 1.9, "film's_bonds_changed": "none", "film's_atoms_within_4_Å_of_that_centre": "Si -0.13 0.37 2.76; Si 0.51 1.42 -2.36; Si -1.90 -2.05 -0.50; Si -1.56 -0.20 -2.42; Si 2.07 2.01 -0.39; Si 1.07 -1.75 2.16; Si 0.95 2.37 1.77; Si 0.01 -3.17 0.45; Si -2.39 1.02 2.29; Si 3.54 0.12 -0.33; Si 2.96 -1.91 0.69; Si -3.17 2.15 0.39; Si 1.92 -3.24 -0.96; Si -2.83 -2.10 1.78; Si -3.20 1.37 -1.87"}}, "barrier_to_diffusion_eV": {"r²SCAN+rVV10": 6.59, "rev-vdW-DF2": 6.01, "PBE0-D3(BJ)": 6.23, "r²SCAN": 6.61}, "the_step_across_that_top_in_r²SCAN+rVV10": {"gas's_move_Å": 4.7, "film's_largest_move_Å": 0.7, "smallest_ring_found_that_the_gas_passes_through": "Si₁₂", "top_above_the_minima_on_its_two_sides,_at_the_relaxations'_settings_eV": [1.96, 1.03]}}, "cell 4": {"search": "The potential tried 71 windows and relaxed 7 hops among 25 sites, in 6,831 force calls. The path repeats after 13.6 Å. DFT was run at 1 of its 4 tops, and at 0 of rival paths.", "highest_top": {"energy_above_the_free_gas_eV": {"r²SCAN+rVV10": 3.22, "rev-vdW-DF2": 2.98, "PBE0-D3(BJ)": 2.81, "r²SCAN": 3.62}, "r²SCAN+rVV10": {"it_is": "a converged saddle", "zero-point_energy_above_the_free_gas's_eV": 0.02, "gas's_wavenumbers_per_cm": [100, 140], "nearest_contacts_Å": "Xe···H 2.43, Xe···H 2.46, Xe···H 2.58, Xe···H 2.68, Xe···Si 3.14, Xe···Si 3.27", "gas's_Bader_charge": 0.03, "from_its_centre_to_the_untouched_film's_nearest_atom_Å": 1.33, "film's_largest_move_Å": "H 1.23", "film's_strain_energy_eV": 1.94, "film's_bonds_changed": "none", "film's_atoms_within_4_Å_of_that_centre": "H 1.80 -0.66 -1.48; H -1.82 -0.89 1.40; H 0.34 2.27 -1.17; H 0.85 -2.53 -0.11; Si -1.40 -0.52 2.77; Si -0.20 3.26 -0.20; Si 1.80 0.11 -2.75; H -2.58 0.66 -2.08; Si 0.60 2.83 2.02; Si -1.37 1.82 2.93; Si 0.21 -3.68 -0.81; H 3.12 -2.35 -0.58"}}, "barrier_to_diffusion_eV": {"r²SCAN+rVV10": 2.6, "rev-vdW-DF2": 2.42, "PBE0-D3(BJ)": 2.45, "r²SCAN": 2.6}, "the_step_across_that_top_in_r²SCAN+rVV10": {"gas's_move_Å": 5.8, "film's_largest_move_Å": 0.5, "smallest_ring_found_that_the_gas_passes_through": "Si₁₃", "larger_ring_found_around_the_gas_at_the_top": "Si₁₆", "top_above_the_minima_on_its_two_sides,_at_the_relaxations'_settings_eV": [2.6, 2.12]}}, "cell 5": {"search": "The potential tried 70 windows and relaxed 132 hops among 93 sites, in 73,509 force calls. The path repeats after 13.1 Å. DFT was run at 6 of its 33 tops, and at 10 of rival paths.", "highest_top": {"energy_above_the_free_gas_eV": {"r²SCAN+rVV10": 6.2, "rev-vdW-DF2": 5.71, "PBE0-D3(BJ)": 5.73, "r²SCAN": 6.58}, "r²SCAN+rVV10": {"it_is": "a converged saddle", "zero-point_energy_above_the_free_gas's_eV": 0.02, "gas's_wavenumbers_per_cm": [140, 160], "nearest_contacts_Å": "Xe···Si 2.90, Xe···Si 2.90, Xe···Si 2.98, Xe···Si 3.00, Xe···Si 3.03, Xe···Si 3.10", "gas's_Bader_charge": -0.05, "from_its_centre_to_the_untouched_film's_nearest_atom_Å": 2.19, "film's_largest_move_Å": "Si 1.23", "film's_strain_energy_eV": 3.24, "film's_bonds_changed": {"broken": {"Si–Si": 1}}, "film's_atoms_within_4_Å_of_that_centre": "Si 2.69 0.14 -1.08; Si 1.12 -1.43 -2.27; Si -1.27 0.89 2.54; Si -2.87 0.68 0.56; Si -0.70 -2.68 -1.23; Si 0.59 2.34 1.95; Si -2.71 -1.62 -0.21; Si 2.51 1.94 0.53; Si -2.28 2.41 -1.02; Si -0.08 -1.05 3.47; Si 0.84 -3.61 0.30; Si -0.31 3.20 -1.92; Si 1.44 -2.59 2.36"}}, "barrier_to_diffusion_eV": {"r²SCAN+rVV10": 6.22, "rev-vdW-DF2": 5.79, "PBE0-D3(BJ)": 5.96, "r²SCAN": 6.21}, "the_step_across_that_top_in_r²SCAN+rVV10": {"gas's_move_Å": 3.3, "film's_largest_move_Å": 1.7, "smallest_ring_found_that_the_gas_passes_through": "Si₉", "larger_ring_found_around_the_gas_at_the_top": "Si₁₁", "top_above_the_minima_on_its_two_sides,_at_the_relaxations'_settings_eV": [1.32, 1.88]}}}, "notes_on_the_results": {"doubts": ["The relaxations from the two sides of cell 1's highest top ended in about the same place, so DFT hasn't shown what it joins.", "At cell 1's highest top, no saddle was accepted, and the energy was still rising along the proposed direction, so that value could be too low or too high.", "At cell 1's highest top, r²SCAN+rVV10's gap is only 0.18 eV, so another electronic state may be lower.", "The search in cell 1 stopped at its limit, so a lower path is more likely to have been missed there.", "In cell 3, r²SCAN+rVV10 confirmed no saddle at 2 of the path's tops, and slid well aside and below the proposal there, so the value may be too low.", "The search in cell 3 stopped at its limit, so a lower path is more likely to have been missed there.", "The search in cell 5 stopped at its limit, so a lower path is more likely to have been missed there."]}, "run_times": ["r²SCAN+rVV10 relaxation and vibrations of the free gas, in VASP (1 atoms): 48 s on 16 vCPUs (AMD EPYC).", "single points in r²SCAN+rVV10, then rev-vdW-DF2, then r²SCAN, then PBE0-D3(BJ), in VASP, 16 runs (1 to 121 atoms): 169 to 4,057 s each on 16 vCPUs (AMD EPYC, Intel Xeon).", "r²SCAN+rVV10 relaxation of the film alone, in VASP, 10 runs (120 atoms): 241 to 1,748 s each on 16 vCPUs (AMD EPYC, Intel Xeon).", "the search for sites and paths with the learned potential PET-MAD-S 1.6, 5 runs (121 atoms): 1,402 to 11,424 s each on 16 vCPUs (AMD EPYC).", "r²SCAN+rVV10 relaxation of the gas at a site, in VASP, 11 runs (121 atoms): 238 to 722 s each on 16 vCPUs (AMD EPYC, Intel Xeon).", "r²SCAN+rVV10 search for the saddle at a top, in VASP, 55 runs (121 atoms): 475 to 7,730 s each on 16 vCPUs (AMD EPYC, Intel Xeon).", "r²SCAN+rVV10 relaxations from both sides of the highest top, in VASP, 5 runs (121 atoms): 2,292 to 3,367 s each on 16 vCPUs (AMD EPYC, Intel Xeon).", "single points in r²SCAN+rVV10, in VASP, 10 runs (120 atoms): 309 to 651 s each on 16 vCPUs (AMD EPYC, Intel Xeon).", "r²SCAN+rVV10 vibrations of the gas in the held film, in VASP, 10 runs (121 atoms): 558 to 1,660 s each on 16 vCPUs (AMD EPYC, Intel Xeon)."]}